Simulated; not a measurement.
{"formula": "W2MnFe3", "space_group": "P6_3/mmc", "property": "relaxed structure and formation energy", "method": {"name": "r²SCAN", "program": "dft", "known_error": "On magnetic metals in our tests, it missed measured formation enthalpies by 0.08 eV per atom and volumes by 2% on average. Its competing phases and elements may have used any of our builds. Put on one zero, their energies agreed within 0.13 meV per atom in nine of ten, but about one magnetic run in fifty ended in another state."}, "notes": ["A learned potential took the relaxation's first steps, and DFT finished it. No distortion of lower symmetry was looked for, except any that an order of spins or orbitals brings, so the crystal may be unstable against one.", "The values with spin–orbit coupling rest on a further run, with no atom moved and the spins started along c. All the others leave it out.", "The hull is built from a list of measured and predicted phases of these elements, in the same method. Most of those were relaxed by a learned potential and then loosely by DFT, which in a few left the potential's cell as it was.", "In our tests the cohesive energies of 22 transition metals missed by 0.4 eV per atom on average, and a compound carries its elements' errors in proportion.", "The states at the Fermi level are averaged over about 0.1 eV.", "The formation energy is relative to bcc W, antiferromagnetic δ-Mn (lower in r²SCAN than its usual form) and ferromagnetic bcc Fe.", "Our list of phases has no other structure of this formula, so none was compared.", "r²SCAN puts the magnetic metals Cr, Fe and Co too low in energy beside many of their compounds, so one that has been made can seem unstable, most of all where that element is among its competing phases. In our tests, the formation energies of CoSb, Co₂P, Zr₂Co, HfCo₂, FeGe, FeSi and Cr₃Si lay about 0.1 to 0.2 eV per atom above measured ones, but those of Pt's alloys with Cr or Fe (CrPt₃, FePt, FePt₃ and Fe₃Pt) lay about as far below.", "r²SCAN can give a metal moments that are too large, or that the real one lacks, and can choose the wrong order."], "structure": {"cell": {"a": 4.704, "c": 7.862}, "sites": [["W", "4f", "1/3", "2/3", 0.0684], ["Mn", "2a", 0, 0, 0], ["Fe", "6h", 0.8274, 0.6548, 0.25]], "relaxed_in": "r²SCAN", "before_relaxation": {"source": "a calculated one from the Open Quantum Materials Database", "space_group": "P6_3/mmc", "cell": {"a": 4.697, "c": 7.654}, "sites": [["W", "4f", "1/3", "2/3", 0.0687], ["Mn", "2a", 0, 0, 0], ["Fe", "6h", 0.8276, 0.6552, 0.25]]}}, "values": {"formation_energy_eV_per_atom": 0.137, "energy_above_hull_meV_per_atom": 137, "cohesive_energy_eV_per_atom": 5.39, "band_gap_eV": 0.0, "states_at_fermi_level_per_eV_per_atom": 0.76, "unenhanced_sommerfeld_coefficient_mJ_per_K2_per_mol_of_atoms": 1.8, "density_g_per_cm3": 13.01, "volume_Å3_per_atom": 12.55, "magnetic_order": "ferrimagnetic", "kind_of_order_is_decided_in_this_method": true, "net_moment_μB_per_formula_unit": 2.13, "formation_energy_with_spin_orbit_eV_per_atom": 0.145, "band_gap_with_spin_orbit_eV": 0.0, "states_at_fermi_level_with_spin_orbit_per_eV_per_atom": 0.75, "dimensions_of_bonding": 3, "is_polar": false, "nearest_neighbours_Å": {"Fe–Fe": 2.27, "Mn–Fe": 2.42, "W–Fe": 2.75}, "neighbours": {"W": "9 Fe (6 at 2.75 and 3 at 2.82 Å), 3 Mn at 2.77 Å and 4 W (1 at 2.86 and 3 at 2.92 Å)", "Mn": "6 Fe at 2.42 Å and 6 W at 2.77 Å [icosahedron]", "Fe": "4 Fe (2 at 2.27 and 2 at 2.44 Å), 2 Mn at 2.42 Å and 6 W (4 at 2.75 and 2 at 2.82 Å) [icosahedron]"}, "shortest_distances_of_other_pairs_Å": {"Mn–Mn": 3.93}, "lowest_mixture_of_other_formulas": [{"formula": "Fe", "share_of_atoms": 0.5}, {"formula": "W", "share_of_atoms": 0.333}, {"formula": "Mn", "share_of_atoms": 0.167}], "energy_above_that_mixture_meV_per_atom": 137}, "notes_on_the_results": {"notes": ["The relaxed crystal is itself among the listed phases, one from OQMD."]}, "run_times": {"relaxation_and_ground_state": ["The learned potential PET-OMat, first guess at the structure, which DFT may not use (12 atoms): 8 s on 4 vCPUs (AMD EPYC).", "r²SCAN single point, 14 runs (12 atoms): from 10 s (320 k-points, light settings) to 34 s (320 k-points, spin-polarised, light settings) on 4 vCPUs (AMD EPYC), summing to 4.7 min.", "r²SCAN single point, 33 runs (spin-polarised): from 11 s (12 atoms, 405 k-points, light settings) to 81 s (12 atoms, 320 k-points, light settings) on 16 vCPUs (AMD EPYC), summing to 16 min.", "r²SCAN relaxation, 7 runs (12 atoms, 320 k-points, spin-polarised): from 12 s to 68 s (both of those: 7 steps) on 16 vCPUs (AMD EPYC), summing to 3.0 min.", "r²SCAN single point with band energies (12 atoms, 847 k-points, bands at 138 k-points, spin-polarised): 22 s on 16 vCPUs (AMD EPYC).", "r²SCAN single point with density of states (12 atoms, 144 k-points, 1,152-point k-mesh for the density of states, spin-polarised): 14 s on 16 vCPUs (AMD EPYC).", "r²SCAN+SOC single point with density of states (12 atoms, 144 k-points, 1,152-point k-mesh for the density of states): 41 s on 16 vCPUs (AMD EPYC).", "Together these used 5.7 vCPU-hours."]}}